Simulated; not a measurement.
{"formula": "UCr6P4", "space_group": "P-6m2", "property": "surface energy and work function", "of": {"face": "(0 0 0 1)", "terminations": ["UCr3P, with Cr3P3 at 1.78 Å beneath it as cut", "Cr3P3, with UCr3P at 1.78 Å beneath it as cut"]}, "method": {"name": "r²SCAN on a slab", "program": "dft", "known_error": "In our r²SCAN tests on four faces of Fe and Ni, work functions were 0.25 to 1.0 eV too low, and Fe's mean surface energy matched measurement; other magnets' are untested."}, "notes": ["The slab was started in the crystal's magnetic order, and no other was tried at the face.", "Its f electrons can settle in other orbitals than the crystal's, which isn't checked directly. In our tests that moved a metal's surface energy by about 0.1 J/m², and made an oxide's far too high.", "The surface stress is rough: in our test on one face of a metal, it went from 0.8 to 1.9 N/m with the mesh and the thickness.", "The moments are sizes, for each element's outermost atoms, however deep those lie. Each is within a sphere whose radius is about 0.4 of its atom's shortest bond, so a change in that bond at the face changes the value by that alone.", "The slab's two sides differ, so its energy and stress are their means, and any pair of numbers is in the order of the terminations.", "The slab is bare and stoichiometric. A learned potential (PET-OMat) chose its cut and starting positions, from which r²SCAN relaxed it, with its middle held. A reconstruction may have been missed, and no other thickness was tried.", "The values leave out spin–orbit coupling.", "The remaining notes are on the crystal's structure and ground state.", "r²SCAN puts the magnetic metals Cr, Fe and Co too low in energy beside many of their compounds, so one that has been made can seem unstable, most of all where that element is among its competing phases.", "A partly filled 5f shell has several states in r²SCAN, and a calculation can end in one that is up to 0.1 eV per atom above the lowest, with another gap and another ranking of the magnetic orders. In our tests, r²SCAN's volumes for metals with moments on uranium ran from 4% too small to 7% too large.", "DFT can miss strong correlation in the 5f bands of uranium, so the real states at the Fermi level may be quite different.", "r²SCAN can give a metal moments that are too large, or that the real one lacks, and can choose the wrong order."], "caution": "Some of these results are doubtful; see the notes after them.", "structure": {"cell": {"a": 7.05, "c": 3.556}, "sites": [["U", "1a", 0, 0, 0], ["Cr", "3j", 0.5364, 0.4636, 0], ["Cr", "3k", 0.2042, 0.7958, 0.5], ["P", "1c", "1/3", "2/3", 0], ["P", "3k", 0.8149, 0.1851, 0.5]], "relaxed_in": "r²SCAN", "starting_structure": "a calculated one from the Materials Project", "slab": {"atoms": 66, "thickness_A": 10.7, "surface_cell": {"a": 7.05, "b": 12.21, "gamma": 90.0}}}, "values": {"mean_surface_energy_J_per_m2": 1.82, "work_function_eV": [3.74, 4.58], "mean_tensile_surface_stress_averaged_over_directions_N_per_m": 0.0, "outer_atoms_move_out_from_slab_middle_A": [{"U": 0.07, "Cr": -0.05, "P": 0.08}, {"Cr": 0.07, "P": -0.01}], "moment_within_spheres_of_topmost_atoms_μB": [{"U": 2.55, "Cr": 3.21}, {"U": 1.87, "Cr": 3.02}], "their_moment_within_spheres_in_the_crystal_μB": [{"U": 2.05, "Cr": 2.43}, {"U": 2.05, "Cr": {"least": 1.53, "greatest": 2.27}}]}, "ground_state": {"method": "r²SCAN", "program": "dft", "energy_above_hull_meV_per_atom": 23, "magnetic_order": "antiferromagnetic"}, "notes_on_the_results": {"notes": ["Those differ slightly, which adds to the error of any difference between the runs, and can by itself fail a check.", "The final run leaves forces of up to 0.29 eV/Å, so the slab isn't fully relaxed.", "The cut breaks 20.9 Cr–P (2.37 to 2.48 Å), 13.9 Cr–Cr (2.79 to 2.82 Å), 7.0 U–Cr (3.01 to 3.09 Å), 7.0 U–P (2.87 to 2.88 Å) and 2.3 U–U (3.56 Å) bonds per nm², for the two new faces together.", "The remaining notes are on the crystal's structure and ground state.", "The ground state's moments on uranium are the spins alone, without the orbital moments that spin–orbit coupling brings. The real moments on uranium, and their order, may be quite different, and in many such metals they vanish.", "In its magnetic order, a distortion shifts atoms by up to 0.06 Å, which is averaged out in the structure that is given."]}, "run_times": {"this_property": ["The learned potential PET-OMat, first guess at the structure, which DFT may not use (22 atoms): 11 s on 4 vCPUs (AMD EPYC).", "The learned potential PET-OMat, screening and relaxations of candidate slabs, 5 runs: from 55 s (at most 96 atoms, 1 face) to 5.6 min (at most 96 atoms, 6 faces) on 16 vCPUs, summing to 13 min.", "r²SCAN relaxation in a fixed cell, 2 runs (spin-polarised, cell with vacuum): 5.3 min (22 atoms, 66 k-points, 6 steps) and 77 min (66 atoms, 18 k-points, 7 steps) on 16 vCPUs (AMD EPYC).", "r²SCAN single point, 2 runs (spin-polarised, cell with vacuum): 4.4 min (22 atoms, 128 k-points) and 55 min (66 atoms, 40 k-points) on 16 vCPUs (AMD EPYC).", "r²SCAN single point, 4 runs (spin-polarised): from 2.2 min (22 atoms, 760 k-points) to 4.5 min (44 atoms, 80 k-points, cell with vacuum) on 16 vCPUs (AMD EPYC), summing to 12 min.", "r²SCAN relaxation in a fixed cell (44 atoms, 33 k-points, spin-polarised, cell with vacuum, 7 steps): 4.6 min on 16 vCPUs (AMD EPYC).", "Together these used 46 vCPU-hours.", "These runs were for 3 cuts of its faces together."]}}